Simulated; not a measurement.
{"step": "Ta(N(CH3)2)2(NH3)* → Ta(HN(CH3)2)(N(CH3)2)(NH2)*", "face": "ε-TaN(10-11)", "about": "Part of a network of reactions for the thermal atomic layer deposition of TaN on itself. The slab was cut from the crystal at rev-vdW-DF2's lattice (a = 5.210, c = 2.913 Å), and is 9.2 Å thick, with its lowest 58% of atoms held and N outermost. In rev-vdW-DF2 it had the lowest surface energy of 12 endings with the film's own formula, of 4 low-index faces that aren't polar, each in its smallest cell. In rev-vdW-DF2's tests of this slab with Cl, CO and an adatom, a finer k-mesh than the energies' moved an energy of adsorption by up to 0.02 eV (0.7%), a wider cell (where the site was the same) by 0.006 eV (0.3%), and more held layers by 0.03 eV (1.1%), where the percentages are of those energies' mean size. Vibrations are taken on a rigid slab, so by the reduced mass the stretch of a bond to one of its N, other than H's, can be a quarter or more too low. The film is taken to be this form of the crystal, though it may grow in another, or be amorphous.", "method": "Plane-wave PAW DFT in our DFT code. rev-vdW-DF2 made the structures and vibrations, from starts that learned potentials proposed, and r²SCAN+rVV10, optB88-vdW and RPBE are single points on those structures. optB88-vdW is close kin to rev-vdW-DF2, so their agreement shows little, and RPBE has no dispersion, so it binds large fragments too weakly. A star marks what is adsorbed. Each fragment is alone in its cell on a clean face, where a film that grows is crowded and rough. Energies are electronic, with no zero-point energy unless they say so. The slab is Ta48N48, with its lowest 56 atoms held, in a cell of 1.12 nm² by 27.5 Å, with a dipole correction. Its k-mesh is 2×2 shifted for structures and 3×3 shifted for energies, which are extrapolated from a Gaussian smearing of 0.2 eV. Each energy had a search for lower electronic states. rev-vdW-DF2's also tested for a magnet, and the other methods have spin only where it found one. Wavenumbers are with the slab held still, so by the reduced mass the stretch of a bond to one of its atoms is too low, by up to about half where that atom is much the lighter. Reactants and products are each at their lowest found, and apart, from runs that aren't among those timed here. Atoms count as bonded within 1.22 times the sum of their covalent radii plus 0.1 Å, and hollows of different stacking aren't told apart.", "search": "The learned potential PET-MAD began 18 scans and 40 guesses with the bonds half made, and refined the lowest, which it also tried at 24 other places. Another learned potential climbed from 32 copies of the lowest tops. DFT tried 4 of the lowest paths, and a lower one may exist. Moves between sites and conformers are taken to be faster than the step. One calculator jumped between all these structures, which is the likely cause of any warning on its trajectory's energy.", "known_errors": ["Against 15 barriers of small molecules on Ru, Rh, Ir and NiAl, derived from measurements (three are those of functionals that match molecular beams, one of them RPBE), the mean absolute error was 0.41 eV (46% of the mean size) in rev-vdW-DF2, 0.50 (55%) in r²SCAN+rVV10, 0.35 (39%) in optB88-vdW and 0.16 (18%) in RPBE. On average rev-vdW-DF2 put the 7 from the gas 0.56 eV (77%) too low, the 5 splittings on the surface 0.29 eV (31%) too low and the 3 recombinations 0.28 eV (22%) too high. In rev-vdW-DF2, 29 differences between them of over 0.2 eV (0.87 on average) were 58% off, and 86% had the right sign. So rev-vdW-DF2 missed our pass mark (0.2 eV and 25%, with differences under 50% off and 85% right in sign). RPBE met it. Trends between faces are barely tested. No measured case had a halogen, a precursor or a large ligand, or was on Mo or a silicide.", "In all 26 whole reactions that were checked against tabulated enthalpies (of metal halides, carbonyls and RuO₄), all four methods put the way from the gaseous precursor to the film too far uphill, by a mean 1.6 to 1.9 eV a molecule (47% to 57% of the mean size). Their spread doesn't show this error, and how it's shared among the steps is unknown.", "A random 162 steps were searched again on PET-MAD alone, about three times as hard and from another seed. In rev-vdW-DF2 its top was over 0.1 eV lower (about 14% of a typical barrier) in 24, and that much higher in 11. Only 10 of the lower ones were converged saddles that lead to the products, and those were at most 0.5 eV lower.", "As a test of the program alone, VASP made r²SCAN+rVV10 single points on the same structures for 1099 steps of smaller fragments without spin. Its barriers differed from our DFT code's by a mean 0.004 eV (0.6% of their mean size), and by at most 0.03."], "outcome": "The top is a saddle that was converged on DFT's forces, with a negative curvature along its mode. DFT relaxations from its two sides gave the structures before and after it. Those could stop at 0.05 eV/Å, so either may be a shelf and no true minimum.", "top_above_the_reactants_eV": {"rev-vdW-DF2": 1.24, "r²SCAN+rVV10": 1.31, "optB88-vdW": 1.28, "RPBE": 0.85, "range": "0.46 eV, 39% of their mean size (0.07 eV without RPBE)"}, "reaction_energy_eV": {"rev-vdW-DF2": -0.07, "r²SCAN+rVV10": -0.04, "optB88-vdW": -0.11, "RPBE": -0.22, "range": "0.18 eV, 164% of their mean size (0.07 eV without RPBE)", "signs": "agree"}, "rates": {"about": "By transition-state theory, at kT/h over the highest in free energy of the top and the two sides, with no tunnelling, diffusion or count of equivalent paths. Where two fragments meet, a constant is per site, and is to be multiplied by both coverages. The adsorbate's atoms vibrate harmonically on a rigid slab, with imaginary modes and those under 50 cm⁻¹ raised to that, which understates the entropy of what is loosely bound.", "°C": [200, 300, 400], "forward": {"rev-vdW-DF2_zero_point_change_to_the_top_eV": -0.13, "rev-vdW-DF2_prefactor_over_the_top_at_300_°C_per_s": "3.3e+13", "log10_rate_constant_per_s": {"rev-vdW-DF2": [1.6, 3.8, 5.3], "r²SCAN+rVV10": [0.9, 3.1, 4.7], "optB88-vdW": [1.2, 3.4, 4.9], "RPBE": [5.7, 7.1, 8.1], "range": [4.8, 4.0, 3.4], "range_without_RPBE": [0.7, 0.7, 0.6]}}, "backward": {"rev-vdW-DF2_zero_point_change_to_the_top_eV": -0.18, "rev-vdW-DF2_prefactor_over_the_top_at_300_°C_per_s": "3.3e+13", "log10_rate_constant_per_s": {"rev-vdW-DF2": [1.4, 3.6, 5.1], "r²SCAN+rVV10": [0.9, 3.2, 4.8], "optB88-vdW": [0.5, 2.9, 4.5], "RPBE": [3.9, 5.6, 6.9], "range": [3.4, 2.7, 2.4], "range_without_RPBE": [0.9, 0.7, 0.6]}}}, "in_rev-vdW-DF2": {"apart": {"Ta(N(CH3)2)2(NH3)*": "Ta to 1 N and 4 Ta; N to 1 Ta (×2)", "Ta(HN(CH3)2)(N(CH3)2)(NH2)*": "Ta to 1 N and 4 Ta; N to 1 Ta (×2)"}, "along_the_path": {"before": {"eV_against_the_top_on_the_structures_mesh": -0.89, "parting_N20–H21_Å": 1.03, "forming_N15–H21_Å": 2.73, "bonded": "Ta to 2 N and 4 Ta; N to 1 Ta"}, "top": {"eV_against_the_top_on_the_structures_mesh": 0.0, "parting_N20–H21_Å": 1.32, "forming_N15–H21_Å": 1.3, "bonded": "Ta to 2 N and 4 Ta; N to 1 Ta"}, "after": {"eV_against_the_top_on_the_structures_mesh": -0.87, "parting_N20–H21_Å": 2.47, "forming_N15–H21_Å": 1.03, "bonded": "Ta to 2 N and 4 Ta; N to 1 Ta (×2)"}}, "at_the_top": {"bonds_to_the_slab_Å": {"Ta1–N(s)": [1.97, 2.12], "Ta1–Ta(s)": [2.85, 3.05, 3.08, 3.55], "N6–Ta(s)": [2.22]}, "own_bonds_Å": {"Ta1–N6": 2.2, "C2–N6": 1.48, "N6–C7": 1.48, "Ta1–N15": 2.24, "C11–N15": 1.47, "N15–C16": 1.46, "Ta1–N20": 2.26, "N15–H21": 1.3, "N20–H21": 1.32}, "bader_charge_e": 0.66, "bader_charges_e": {"Ta1": 1.84, "C2": 0.28, "N6": -1.19, "C7": 0.29, "C11": 0.32, "N15": -1.15, "C16": 0.34, "N20": -1.19}, "work_function_eV": {"clean": 4.28, "with_it": 3.28}, "d_band_centre_of_the_bonded_atoms_when_clean_eV": 0.95, "largest_move_of_a_slab_atom_Å": 0.14, "wavenumbers_cm-1": "1266i 36 55 76 79 109 133 148 162 166 197 203 226 229 246 264 266 276 303 317 355 432 447 457 481 551 659 721 882 919 1016 1041 1062 1065 1090 1118 1120 1126 1197 1216 1374 1386 1392 1402 1414 1418 1425 1431 1438 1442 1450 1459 1467 1587 1611 2862 2865 2870 2888 2914 2931 2933 2934 2964 2987 2993 2999 3362 3472", "structure_Å": "Ta1 0.00 0.00 1.10; C2 2.16 1.87 2.24; H3 2.07 1.85 3.33; H4 1.36 2.53 1.84; H5 3.12 2.34 1.96; N6 2.06 0.51 1.68; C7 2.93 -0.39 2.46; H8 2.95 -1.39 2.02; H9 3.96 0.01 2.48; H10 2.58 -0.45 3.51; C11 -2.42 0.56 3.01; H12 -2.86 -0.05 2.21; H13 -2.90 0.28 3.97; H14 -2.68 1.62 2.79; N15 -0.97 0.36 3.08; C16 -0.39 1.08 4.22; H17 -0.99 0.90 5.13; H18 0.63 0.73 4.41; H19 -0.36 2.17 4.05; N20 0.13 -1.78 2.48; H21 -0.59 -0.88 3.12; H22 -0.36 -2.63 2.17; H23 1.01 -2.05 2.91; Ta(s) -1.56 0.33 -1.27; Ta(s) 0.39 2.92 -0.89; Ta(s) 0.45 -2.33 -0.86; N(s) 0.51 0.86 -0.77; Ta(s) 2.62 0.24 -0.45; N(s) -1.13 -1.28 0.12"}}, "run_times": ["a search for a fragment's poses with the learned potential PET-MAD (119 atoms): 1,361 s on 16 vCPUs (AMD EPYC).", "a search for a step's saddles with the learned potential PET-MAD (119 atoms): 2,463 s on 16 vCPUs (Intel Xeon).", "rev-vdW-DF2 search for a saddle and its ends in our DFT code, with the learned potential PET-MAD choosing the steps, 2 runs (119 atoms): 2,252 to 4,381 s each on 16 vCPUs (Intel Xeon).", "rev-vdW-DF2 relaxation of a slab in our DFT code (96 atoms): 72 s on 16 vCPUs (AMD EPYC).", "rev-vdW-DF2 single point on a slab in our DFT code, with a search for lower electronic states, 3 runs (96 to 119 atoms): 88 to 807 s each on 16 vCPUs (AMD EPYC, Intel Xeon).", "r²SCAN+rVV10 single point on a slab in our DFT code, with a search for lower electronic states, 2 runs (96 to 119 atoms): 280 to 532 s each on 16 vCPUs (AMD EPYC, Intel Xeon).", "optB88-vdW single point on a slab in our DFT code, with a search for lower electronic states, 2 runs (96 to 119 atoms): 127 to 276 s each on 16 vCPUs (Intel Xeon).", "RPBE single point on a slab in our DFT code, with a search for lower electronic states, 2 runs (96 to 119 atoms): 103 to 151 s each on 16 vCPUs (Intel Xeon).", "searches for saddles and their ends with a learned potential, and not DFT (119 atoms): 27 s on one shared H100.", "rev-vdW-DF2 force constants of an adsorbate by finite differences in our DFT code, 4 runs (119 atoms): 1,242 to 2,875 s each on 16 vCPUs (AMD EPYC, Intel Xeon)."]}